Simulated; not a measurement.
{"formula": "Rb3Pa2NpTe6", "space_group": "C2/m", "property": "magnetic ground state among collinear orders", "method": {"name": "r²SCAN+rVV10", "program": "dft", "known_error": "On compounds of Ce, Yb and the actinides in our tests, it told rightly whether a magnet has a net moment or is an antiferromagnet in 29 of 41, and gave moments to 30 of 43 that have no magnetic order."}, "notes": ["The moments are spins alone, and a site's is that within a sphere whose radius is about 0.4 of its atom's shortest bond.", "A label such as Te1 counts that element's sites, in the structure's order.", "The values with spin–orbit coupling rest on a further run, with no atom moved and the spins started along c. All the others leave it out. A small change in an actinide's spin doesn't show that the coupling matters little.", "Few compounds of Pa have been made, so a missing competing phase is likelier than usual.", "A partly filled 5f shell has several states in r²SCAN, and a calculation can end in one that is up to 0.1 eV per atom above the lowest, with another gap and another ranking of the magnetic orders. In our tests, r²SCAN's volumes for metals with moments on uranium, plutonium or americium ran from 6% too small to 15% too large.", "The moments on protactinium and neptunium are the spins alone, without the orbital moment, which opposes the spin and is usually as large or larger. The real moments on protactinium and neptunium, and their order, may be quite different, and in many such metals they vanish.", "DFT can miss strong correlation in the 5f bands of protactinium and neptunium, so the real states at the Fermi level may be quite different.", "r²SCAN+rVV10 can give a metal moments that are too large, or that the real one lacks, and can choose the wrong order."], "caution": "Some of these results are doubtful; see the notes after them.", "structure": {"cell": {"a": 7.732, "b": 13.619, "c": 8.979, "beta": 107.17}, "sites": [["Rb", "2a", 0, 0, 0], ["Rb", "4g", 0, 0.3351, 0], ["Pa", "4h", 0, 0.1691, 0.5], ["Np", "2d", 0, 0.5, 0.5], ["Te", "4i", 0.2311, 0, 0.707], ["Te", "8j", 0.2391, 0.3328, 0.7104]], "relaxed_in": "r²SCAN+rVV10", "starting_structure": "a calculated one from the Alexandria database"}, "values": {"magnetic_order": "antiferromagnetic", "kind_of_order_is_decided_in_this_method": false, "net_moment_μB_per_formula_unit": 0.0, "site_moments_μB": {"Pa": [1.46, -1.46], "Np": [3.95, -3.95], "Te1": [0.04, -0.04], "Te2": [0.04, -0.04]}, "with_spin_orbit": {"sizes_of_spin_moments_μB": {"Pa": 1.36, "Np": 3.8}}, "without_it_on_the_same_k_points": {"sizes_of_spin_moments_μB": {"Pa": 1.46, "Np": 3.95}}, "list_of_orders": [{"order": "the ground state's order (spins opposed in none of the Pa–Pa pairs at 4.45 Å, none of the Np–Pa pairs at 4.50 Å and all of the Pa–Pa pairs at 8.94 Å)", "energy_meV_per_magnetic_atom": -1.8}, {"order": "parallel spins", "energy_meV_per_magnetic_atom": 0}, {"order": "spins opposed in half of the Pa–Pa pairs at 4.45 Å, 2/3 of the Np–Pa pairs at 4.50 Å and none of the Pa–Pa pairs at 8.94 Å", "energy_meV_per_magnetic_atom": 56}, {"order": "spins opposed in all of the Pa–Pa pairs at 4.45 Å, 2/3 of the Np–Pa pairs at 4.50 Å and none of the Pa–Pa pairs at 8.94 Å", "energy_meV_per_magnetic_atom": 71}, {"order": "Np opposed to Pa (spins opposed in none of the Pa–Pa pairs at 4.45 Å, all of the Np–Pa pairs at 4.50 Å and none of the Pa–Pa pairs at 8.94 Å)", "energy_meV_per_magnetic_atom": 78}]}, "ground_state": {"method": "r²SCAN+rVV10", "program": "dft", "energy_above_hull_meV_per_atom": 19}, "notes_on_the_results": {"notes": ["By their coarse meshes of k-points, the list's energies can be several meV off.", "The magnetic order is undecided, since the lowest states are too close to rank with confidence. One of them has a net moment of 8.0 μB per formula unit, and the values are for another. Spins are parallel out to 7.83 Å, and opposed in all of the Pa–Pa pairs at 8.94 Å and in none of the Np–Pa pairs at 8.95 Å. The spins form alternating (001) layers, 8.6 Å apart.", "This is the lowest state found from 12 collinear starts. The list's distances and energies, per Pa or Np atom, are from rougher runs with fewer k-points, on the structure relaxed from parallel spins. With the two compared states relaxed and with the full k-points, this state lies 1.9 meV per Pa or Np atom below parallel spins. The list leaves out further states, from +61 up."]}}